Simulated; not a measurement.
{"formula": "Au5In4", "space_group": "C2/m", "property": "Bader charges", "method": {"name": "r²SCAN, with Bader's analysis of the density", "program": "our DFT code", "known_error": "In our tests on over 100 crystals, our DFT code's and VASP's mean charges of an element differed by 0.01 e in the median, and by about 0.3 e at most, in perchlorates, where our DFT code's match a calculation with all the electrons."}, "notes": ["Sites are numbered by element in the order of the structure's list, and are given only where an element's atoms differ by 0.05 e or more.", "A Bader charge is not an oxidation state: in a salt it's usually smaller, and in an alloy it also counts how the atoms share the space.", "Our own script averages the atoms' charges, and gives any maximum of the density on a bond between two like atoms of a non-metal or metalloid to those atoms.", "Electrons between the atoms, as in an electride, count as an atom's unless the density has a maximum there.", "The values leave out spin–orbit coupling."], "caution": "The crystal's structure or ground state is in some doubt; see the notes after the results.", "structure": {"cell": {"a": 12.14, "b": 8.463, "c": 3.761, "beta": 107.12}, "sites": [["Au", "2a", 0, 0, 0], ["Au", "4g", 0, 0.3396, 0], ["Au", "4i", 0.3174, 0, 0.3167], ["In", "8j", 0.1524, 0.1754, 0.6512]], "relaxed_in": "r²SCAN", "starting_structure": "a calculated one from the Alexandria database"}, "values": {"mean_charges_e": {"Au": -0.52, "In": 0.65}, "charges_of_unlike_sites_e": {"Au1": -0.69, "Au2": -0.4, "Au3": -0.57}, "mean_basin_volumes_Å3": {"Au": 22.5, "In": 18.1}}, "ground_state": {"method": "r²SCAN", "program": "our DFT code", "energy_above_hull_meV_per_atom": 115, "magnetic_order": "none"}, "notes_on_the_results": {"notes": ["The remaining notes are on the crystal's structure and ground state.", "Started from a learned potential's guess instead, DFT relaxes the crystal into another form, with space group Cmmm and 21.36 Å³ per atom, which is 12 meV per atom lower, and which the energy above the hull doesn't count."]}, "run_times": {"this_property": ["Our DFT code, r²SCAN single point with Bader charges (9 atoms, 528 k-points): 14 s on 16 vCPUs (AMD EPYC)."]}}